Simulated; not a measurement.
{"formula": "Mg2Si2AsP3", "space_group": "C2", "property": "point defect", "of": {"defect": "Nb on Si's site"}, "method": {"name": "DD-RSH-CAM supercell at one k-point, with the atoms held where r²SCAN left them after a search in PBEsol, and corrected for its size", "program": "VASP 6.6.1, with our DFT code for the band gap and the permittivities, and pydefect 0.10.1 for the correction", "known_error": "Seventeen donors' levels were 0.19 eV from measured ones on average, but the six deeper than 0.1 eV were 0.4 off and the worst 1.7."}, "notes": ["Charges from +1 to −3 were calculated, in a supercell of 48 atoms whose images lie 10.5 Å apart. There, at one mean-value k-point, away from Γ, VASP relaxed 16 defect structures with PBEsol, and then, with r²SCAN, the best at each charge that the defect held. A relaxation stops, often at its first step in the second functional, once it is predicted to gain under 4 meV more in the first or 8 meV in the second, and that gain is counted. One that runs out of steps may have up to 50 meV left. The size correction (after Kumagai and Oba) uses a static permittivity of 10.2 to 10.6 by axis.", "Where Nb has a partly filled d or f shell, its levels are less sure, since its structures and spins are r²SCAN's, and a hybrid too can misplace such a shell.", "Each charge's spin was chosen in PBEsol, at a k-point that splits degenerate levels, so a higher one may be the true one. Only the nearest neighbours are listed, so longer bonds may be left out.", "The remaining notes are on the crystal's structure and ground state.", "The gap in r²SCAN is typically 20 to 30% too narrow, by our tests."], "structure": {"cell": {"a": 11.771, "b": 5.752, "c": 5.788, "beta": 118.86}, "sites": [["Mg", "4c", 0.129, 0, 0.8723], ["Si", "4c", 0.127, 0.512, 0.3821], ["As", "2a", 0, 0.2937, 0], ["P", "2b", 0, 0.7171, 0.5], ["P", "4c", 0.2502, 0.2594, 0.7063]], "relaxed_in": "r²SCAN", "starting_structure": "a calculated one from the Open Quantum Materials Database"}, "values": {"host_band_gap_eV": 2.09, "stable_charges": [1, 0, -1], "transition_levels": [{"charges": "+1/0", "above_valence_band_eV": 0.88, "below_conduction_band_eV": 1.21}, {"charges": "0/-1", "above_valence_band_eV": 1.84, "below_conduction_band_eV": 0.25}]}, "ground_state": {"method": "r²SCAN", "program": "our DFT code", "energy_above_hull_meV_per_atom": 3, "magnetic_order": "none"}, "notes_on_the_results": {"notes": ["VASP then ran DD-RSH-CAM on three of the defect's structures and on the perfect cell, with the atoms held. Those are the states that were stable in r²SCAN or might become so, and the hybrid hasn't tested any other charge. The valence-band top is the perfect cell's highest level, moved by r²SCAN's step from its k-point to the true top, and the gap of 2.1 eV is DD-RSH-CAM's by our DFT code. DD-RSH-CAM's share of exact exchange falls from 100% at short range to 13% at long range, which is the inverse of the crystal's electronic permittivity, and is half way between at 0.4 Å.", "As the Fermi level rises through the gap, the defect's charge goes from +1 to 0, then −1. (+1/0) lies 0.88 eV above the valence-band top and 1.21 eV below the conduction-band bottom. (0/−1) lies 1.84 eV above the valence-band top and 0.25 eV below the conduction-band bottom.", "Counting from the valence-band top, the study from r²SCAN's energies, in HSE06's gap of 1.9 eV, has (+1/0) at 0.96 eV; (0/−1) at 1.88 eV. That puts (+1/0) 0.97 eV and (0/−1) 0.05 eV below HSE06's conduction-band bottom.", "At a charge of +1, it has 3 P at 2.39 Å and 1 As at 2.46 Å, where Si had 3 P at 2.26 Å and 1 As at 2.35 Å. At a charge of 0, with one unpaired electron and 83% of the atoms' spin on one Nb, it has 3 P at 2.41 Å and 1 As at 2.49 Å, where Si had 3 P at 2.26 Å and 1 As at 2.35 Å. At a charge of −1, with two unpaired electrons and 87% of the atoms' spin on one Nb, it has 3 P at 2.44 Å and 1 As at 2.52 Å, where Si had 3 P at 2.26 Å and 1 As at 2.35 Å."]}, "run_times": {"this_property": ["Our DFT code, r²SCAN DFPT permittivity and Born charges with their ground state (8 atoms, 96 k-points, further k-points of its own for the field's response): 26 s on 16 vCPUs (AMD EPYC).", "Our DFT code, RPA@r²SCAN dielectric matrix at one q-point with its ground state (8 atoms, 4 k-points, 716 empty bands, 150 eV screening cutoff): 12 s on 16 vCPUs (AMD EPYC).", "Our DFT code, DD-RSH-CAM single point (8 atoms, 60 k-points): 42 s on 16 vCPUs (AMD EPYC).", "Our DFT code, DD-RSH-CAM's screened stand-in single point with band energies (8 atoms, 60 k-points, bands at 4 k-points): 65 s on 16 vCPUs (AMD EPYC).", "Our DFT code, r²SCAN single point (8 atoms, 60 k-points): 11 s on 4 vCPUs (AMD EPYC).", "Our DFT code, HSE06 single point with band energies (8 atoms, 60 k-points, bands at 4 k-points): 62 s on 16 vCPUs (AMD EPYC).", "Our DFT code, r²SCAN single point with band energies (8 atoms, 5×5×5 k-mesh, bands at 4 k-points): 10 s on 4 vCPUs (AMD EPYC).", "Our DFT code, r²SCAN DFPT Γ-point phonons, permittivity and Born charges with their ground state (8 atoms, 96 k-points, further k-points of its own for the field's response): 38 s on 16 vCPUs (AMD EPYC).", "pydefect, finite-size charge corrections, 20 runs: 2 to 3 s each on 4 vCPUs (AMD EPYC), summing to 52 s.", "Its runs, timed or not, include those on the perfect crystal, and the semilocal search for the defect's structures."]}}